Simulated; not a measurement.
{"formula": "Y4Ga2O9", "space_group": "P2_1/c", "property": "point defect", "of": {"defect": "interstitial Ga"}, "method": {"name": "r²SCAN supercell at one k-point, searched from several starting structures in PBEsol, relaxed in VASP, given its energies by single points in our DFT code, corrected for its size, and set against HSE06's band edges", "program": "VASP 6.6.1 for the supercells' structures, with our DFT code for their energies, our DFT code for the band edges and the permittivity, and pydefect 0.10.1 for the correction", "known_error": "This sort of defect wasn't checked systematically, but donors' levels deeper than 0.1 eV were 0.4 eV from measured ones on average, and anion vacancies' 0.6 eV; formation energies were 0.5 eV off for Schottky and Frenkel pairs, nearly all in halides, and a like calculation of neutral oxygen vacancies was 0.8 eV off. All those tests but the oxygen vacancies' had VASP's energies for the supercells, and not our DFT code's. The cells weren't relaxed again in our DFT code, which would usually change the energies only slightly."}, "notes": ["Charges from +3 to +1 were calculated, in a supercell of 120 atoms whose images lie 11.4 Å apart. There, at one mean-value k-point, away from Γ, VASP relaxed eight defect structures with PBEsol, and then, with r²SCAN, the best at each charge that the defect held. A relaxation stops, often at its first step in the second functional, once it is predicted to gain under 4 meV more in the first or 8 meV in the second, and that gain is counted. One that runs out of steps may have up to 50 meV left. The size correction (after Kumagai and Oba) uses a static permittivity of 12.8 to 14.7 by axis.", "Only its likeliest places were calculated, so a lower one may have been missed. Only the nearest neighbours are listed, so longer bonds may be left out. HSE06 often makes so wide a gap too narrow, by a few tenths of an eV or, in the widest, by over 2 eV, so levels may lie further from one edge or both than is given, and one just inside the true gap may be missed. The edges' error also passes into the formation energies of charged states, and of those with a shallow or localised carrier.", "The remaining notes are on the crystal's structure and ground state.", "The gap in r²SCAN is typically 20 to 30% too narrow, by our tests."], "caution": "Some of these results are doubtful; see the notes after them.", "structure": {"cell": {"a": 7.359, "b": 10.535, "c": 11.307, "beta": 107.87}, "sites": [["Y", "4e", 0.0841, 0.115, 0.4095], ["Y", "4e", 0.236, 0.6183, 0.7201], ["Y", "4e", 0.2741, 0.1001, 0.7995], ["Y", "4e", 0.4079, 0.6309, 0.058], ["Ga", "4e", 0.0851, 0.6729, 0.3914], ["Ga", "4e", 0.4463, 0.1678, 0.1209], ["O", "4e", 0.0251, 0.5149, 0.3266], ["O", "4e", 0.0351, 0.2345, 0.7478], ["O", "4e", 0.1179, 0.7393, 0.5455], ["O", "4e", 0.1882, 0.0058, 0.6052], ["O", "4e", 0.3136, 0.2356, 0.9719], ["O", "4e", 0.3213, 0.7315, 0.387], ["O", "4e", 0.3342, 0.0009, 0.3915], ["O", "4e", 0.4333, -0.0018, 0.141], ["O", "4e", 0.4783, 0.2467, 0.7688]], "relaxed_in": "r²SCAN", "starting_structure": "a calculated one from the Materials Project"}, "values": {"host_band_gap_eV": 5.34, "stable_charges": [3, 1], "further_charges_may_be_stable": true, "transition_levels": [{"charges": "+3/+1", "above_valence_band_eV": 3.08, "below_conduction_band_eV": 2.26}], "formation_energy_with_fermi_level_at_valence_band_top_eV": {"+3": -7.66, "+2": -3.99, "+1": -1.5}, "formation_energy_with_fermi_level_in_mid_gap_eV": 0.35, "growth_for_these_energies": {"favours_the_defect": "most", "chemical_potentials_from_elements_at_0_K_eV": {"Ga": 0.0}, "in_equilibrium_with": ["the phases into which the crystal would decompose, in its place", "elemental Ga"]}, "opposite_growth": {"chemical_potentials_from_elements_at_0_K_eV": {"Ga": -3.82}, "in_equilibrium_with": ["the phases into which the crystal would decompose, in its place", "O₂ gas at 1000 K and 1 bar", "solid Y₂O₃ from the Materials Project", "solid Y₃Ga₅O₁₂ from the Materials Project"], "adds_to_formation_energy_eV": 3.82}}, "ground_state": {"method": "r²SCAN", "program": "our DFT code", "energy_above_hull_meV_per_atom": 29, "magnetic_order": "none"}, "notes_on_the_results": {"notes": ["Aligned by the mean electrostatic potential, HSE06's valence-band top lies 0.76 eV below r²SCAN's, and its conduction-band bottom 0.31 eV above r²SCAN's, whose gap is 4.26 eV with the supercell's settings. Unless it is said below, a deep level stays put while those edges move, so its depth changes by that edge's shift.", "The formation energies and levels are from single points in our DFT code with r²SCAN, at the same k-point, on the structures that VASP relaxed: the perfect cell's and the defect's at charges of +3, +2 and +1. The elements' energies are our DFT code's too, as the chemical potentials are. The structures, the spins, the orbitals that decide which states count and the band masses are VASP's. So are r²SCAN's own gap and band edges above.", "The level (+3/+1) takes more than one electron at once (negative U), and there the charge +2 lies 0.59 eV higher. It isn't known whether the defect can turn negative.", "At a charge of +3, it has 5 O at 1.84 to 2.06 Å. At a charge of +1, it has 3 O at 1.92 to 2.16 Å.", "These energies put the crystal 29 meV per atom above its competing phases of other formulas, which is within the functional's error, so it is taken as level with them, which narrows the chemical potentials' range or fixes them.", "These further numbers aren't settled. With a calculated band mass of 0.49 free-electron masses, a hydrogen-like model would bind the electron at a charge of 0 by roughly 0.034 eV.", "No charge more negative than +1 was calculated. The defect may rearrange again to take more carriers, so which of those are stable isn't known.", "These numbers aren't settled, and are only for information. With the Fermi level at the valence-band top, the formation energy came out at 3.80 eV or less at a charge of 0. A bound isn't a run's energy, but that of the next charge with a weakly bound carrier added.", "O₂ is taken as no richer than at 1000 K and 1 bar, and all else is at 0 K. With the Fermi level less than 2.55 eV above the valence-band top its energy is below zero, so it would form until it had pushed the Fermi level back."]}, "run_times": {"this_property": ["Our DFT code, r²SCAN single point (60 atoms, 12 k-points): 13 s on 16 vCPUs (Intel Xeon).", "Our DFT code, HSE06 single point with band energies (60 atoms, 6 k-points, bands at 1 k-point): 2.7 min on 32 vCPUs (Intel Xeon).", "Our DFT code, r²SCAN single point with band energies (60 atoms, 24 k-points, bands at 4 k-points): 22 s on 16 vCPUs (Intel Xeon).", "Our DFT code, r²SCAN DFPT Γ-point phonons, permittivity and Born charges with their ground state (60 atoms, 12 k-points, further k-points of its own for the field's response): 8.4 min on 16 vCPUs (Intel Xeon).", "pydefect, finite-size charge corrections, 11 runs: 3 to 4 s each on 4 vCPUs (AMD EPYC), summing to 34 s.", "Our DFT code, r²SCAN single point, 4 runs (1 k-point): from 57 s (121 atoms, charged cell) to 2.3 min (120 atoms) on 4 vCPUs (Intel Xeon), summing to 6.2 min.", "Its runs, timed or not, include those on the perfect crystal, and any on an element, but not those behind its hull of competing phases."]}}